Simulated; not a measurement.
{"formula": "PdSeF6", "space_group": "R-3", "property": "band gap", "method": {"name": "HSE06, without phonons or spin–orbit coupling", "program": "dft", "known_error": "In our one test on a magnet of a 4d or 5d metal HSE06's gap was about 2 eV wider than the measured one, and in 44 magnetic insulators of 3d metals it missed by 0.7 eV on average."}, "notes": ["Whether the gap is direct is judged in the zone of the magnetic cell, which is twice as large as the crystal's primitive cell and folds its bands.", "Excitations within a partly filled d shell can absorb light far below this gap.", "The remaining notes are on the crystal's structure and ground state.", "r²SCAN can choose the wrong magnetic order, or give one to a crystal that really has none."], "caution": "The crystal's structure or ground state is in some doubt; see the notes after the results.", "values": {"band_gap_eV": 2.94, "gap_type": "indirect, but nearly direct", "least_direct_gap_eV": 2.95}, "structure": {"cell": {"a": 5.18, "c": 14.426}, "sites": [["Pd", "3a", 0, 0, 0], ["Se", "3b", 0, 0, 0.5], ["F", "18f", 0.0135, 0.3106, 0.5782]], "relaxed_in": "r²SCAN", "starting_structure": "a calculated one from the Alexandria database"}, "ground_state": {"method": "r²SCAN", "program": "dft", "energy_above_hull_meV_per_atom": 121, "band_gap_eV": 1.57, "magnetic_order": "antiferromagnetic"}, "notes_on_the_results": {"notes": ["The remaining notes are on the crystal's structure and ground state.", "In its magnetic order, a distortion strains the crystal by up to 0.3%, which is averaged out in the structure that is given."]}, "run_times": {"this_property": ["HSE06 single point with band energies (16 atoms, 32 k-points, bands at 1 k-point, spin-polarised): 34 s on 16 vCPUs (AMD EPYC)."]}}